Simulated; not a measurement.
{"formula": "PuHICl", "space_group": "R3m", "property": "relaxed structure and formation energy", "method": {"name": "r²SCAN+rVV10", "program": "dft", "known_error": "On compounds of Pa to Cm in our tests, with or without rVV10, it missed over 50 measured formation enthalpies by 0.07 to 0.08 eV per atom and 147 volumes by 2.2% on average."}, "notes": ["A learned potential took the relaxation's first steps, and DFT finished it. No distortion of lower symmetry was looked for, except any that an order of spins or orbitals brings, so the crystal may be unstable against one.", "The values with spin–orbit coupling rest on a further run, with no atom moved and the spins started along c. All the others leave it out. With Pa to Cm we haven't tested the coupling's effect on the formation energy against measurement, and it can differ much between functionals and between programs.", "The hull is built from a list of measured and predicted phases of these elements, in the same method. Most of those were relaxed by a learned potential and then loosely by DFT, which in a few left the potential's cell as it was.", "In our tests the cohesive energies of Th to Cm missed by up to 1 eV per atom.", "The density takes Pu's mass number as 244.", "The formation energy leaves out zero-point energy, which matters with so much hydrogen.", "Our list of phases has no other structure of this formula, so none was compared.", "A partly filled 5f shell has several states in r²SCAN, and a calculation can end in one that is up to 0.1 eV per atom above the lowest, with another gap and another ranking of the magnetic orders.", "The moments on plutonium are the spins alone, without the orbital moment, which opposes the spin and is usually as large or larger. The real moments on plutonium, and their order, may be quite different, or they may vanish. With five 5f electrons plutonium's real moment is about 1 μB at most, and with six it is zero, so a larger spin here doesn't mean a larger real moment.", "Plutonium has no stable isotope, so this crystal is radioactive.", "Its gap is called direct or indirect in the zone of the magnetic cell, which is 4 times as large as the crystal's primitive cell and folds its bands. r²SCAN puts the filled 5f levels of plutonium too high and the empty ones too low, so the real gap may be much wider than r²SCAN's, as it was by 1.5 to 2 eV in our tests of three dioxides.", "With spin–orbit coupling a gap in r²SCAN+rVV10 is usually too narrow, so it needn't be nearer the real one than the gap without.", "r²SCAN+rVV10 can choose the wrong magnetic order, or give one to a crystal that really has none."], "values": {"formation_energy_eV_per_atom": -1.549, "energy_above_hull_meV_per_atom": 4, "cohesive_energy_eV_per_atom": 3.75, "band_gap_eV": 0.6, "gap_is_direct": true, "least_direct_gap_eV": 0.6, "density_g_per_cm3": 6.96, "volume_Å3_per_atom": 24.3, "magnetic_order": "antiferromagnetic", "kind_of_order_is_decided_in_this_method": true, "net_moment_μB_per_formula_unit": 0.0, "formation_energy_with_spin_orbit_eV_per_atom": -1.525, "band_gap_with_spin_orbit_eV": 0.48, "dimensions_of_bonding": 2, "is_polar": true, "nearest_neighbours_Å": {"Pu–H": 2.3, "Pu–Cl": 2.85, "H–I": 3.13}, "neighbours": {"Pu": "3 H at 2.30 Å, 3 Cl at 2.85 Å and 3 I at 3.18 Å", "H": "3 Pu at 2.30 Å", "I": "3 H at 3.13 Å and 3 Pu at 3.18 Å", "Cl": "3 Pu at 2.85 Å"}, "shortest_distances_of_other_pairs_Å": {"Pu–Pu": 3.98}, "lowest_mixture_of_other_formulas": [{"formula": "PuHCl2", "space_group": "R3m", "share_of_atoms": 0.5, "formation_energy_eV_per_atom": -1.886, "structure_is_from": "Alexandria"}, {"formula": "PuHI2", "space_group": "R3m", "share_of_atoms": 0.5, "formation_energy_eV_per_atom": -1.219, "structure_is_from": "Alexandria"}], "energy_above_that_mixture_meV_per_atom": 4}, "structure": {"cell": {"a": 3.982, "c": 21.243}, "sites": [["Pu", "3a", 0, 0, 0], ["H", "3a", 0, 0, 0.3369], ["I", "3a", 0, 0, 0.77], ["Cl", "3a", 0, 0, 0.5871]], "relaxed_in": "r²SCAN+rVV10", "before_relaxation": {"source": "a calculated one from the Alexandria database", "space_group": "R3m", "cell": {"a": 3.959, "c": 22.852}, "sites": [["Pu", "3a", 0, 0, 0], ["H", "3a", 0, 0, 0.3371], ["I", "3a", 0, 0, 0.7624], ["Cl", "3a", 0, 0, 0.5922]]}}, "notes_on_the_results": {"notes": ["Through its 3 H, 3 I and 3 Cl, Pu shares faces with 6 Pu.", "The strongest bonds, judged by their lengths, form layers, and the shortest contact between those is I–Cl at 3.94 Å.", "The formation energy is relative to distorted δ-Pu (not its usual form, antiferromagnetic in r²SCAN+rVV10, unlike the real metal), H₂ molecules, solid I₂ and Cl₂ molecules.", "In its magnetic order, a distortion shifts atoms by up to 0.02 Å, which is averaged out in the structure that is given. Before that averaging, Pu has 3 H (1 at 2.28 and 2 at 2.31 Å).", "Spin–orbit coupling changes the gap by at most a third, and on average narrows the direct gaps by under a third of the least one, so the bands are taken not to be inverted by it."]}, "run_times": {"relaxation_and_ground_state": ["The learned potential PET-OMat, first guess at the structure, which DFT may not use (4 atoms): 12 s on 4 vCPUs (AMD EPYC).", "r²SCAN+rVV10 single point, 13 runs (spin-polarised): from 24 s (8 atoms, 169 k-points, light settings) to 1.8 min (4 atoms, 400 k-points) on 4 vCPUs (Intel Xeon), summing to 9.6 min.", "r²SCAN+rVV10 single point, 8 runs (spin-polarised, light settings): from 19 s (8 atoms, 128 k-points) to 97 s (16 atoms, 108 k-points) on 16 vCPUs, summing to 5.7 min.", "r²SCAN+rVV10 relaxation, 11 runs (spin-polarised): from 30 s (4 atoms, 400 k-points, 2 steps) to 11 min (16 atoms, 128 k-points, 4 steps) on 16 vCPUs, summing to 33 min.", "r²SCAN+rVV10 single point with band energies, 3 runs (16 atoms, spin-polarised): from 59 s (36 k-points, bands at 14 k-points) to 2.8 min (128 k-points, bands at 123 k-points) on 16 vCPUs (AMD EPYC), summing to 5.8 min.", "r²SCAN+rVV10+SOC single point with band energies, 2 runs (16 atoms, 36 k-points): 8.4 min (bands at 14 k-points) and 14 min (with a search for the band edges over many further k-points) on 16 vCPUs.", "Together these used 18 vCPU-hours."]}}